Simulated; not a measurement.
{"material": "rutile TiO₂ with 2 Al for Ti and 1 O vacancy in 8 formula units, in the lowest arrangement found, as a (100) film at +1% biaxial strain", "wanted": "its permittivity, soft modes and gap, as a capacitor's dielectric", "series": ["rutile TiO₂ with 2 Al for Ti and 1 O vacancy in 8 formula units, in the lowest arrangement found, as a (hkl) film at +1% biaxial strain: the film's plane changes", "rutile TiO₂ with n times 2 Al for Ti and 1 O vacancy, in the lowest arrangement found, as a (100) film at +1% biaxial strain: the share changes", "rutile TiO₂ with 2 Al for Ti and 1 O vacancy in 8 formula units, in the lowest arrangement found, as a (100) film under biaxial strain: the strain changes"], "method": "Plane-wave PAW DFT in VASP 6.6.1 (a patched build, r10), at 0 K and without spin, in a neutral periodic cell, Ti₆Al₂O₁₅. It has a cutoff of 600 eV, mostly the GW potentials, a correction for Pulay stress, and 16 k-points, moved a quarter of a step off Γ. The learned potential PET-MAD relaxed all 16 distinct arrangements of the added and missing atoms, and the film keeps the stress-free cell's. It then searched for distortions from 33 shaken starts, and PBEsol relaxed its lowest 2 minima and went on from the lowest. The arrangements had two searches, of which the second and longer favoured symmetric ones, and replaced the first only if PBEsol put it 3 meV per formula unit lower. As the cell repeats, its added Al atoms form endless sheets of sites under 4.7 Å apart. Each functional relaxed the atoms and the lattice itself, and went on downhill wherever a vibration at Γ was unstable, alone or with a strain, whose stiffness was taken from the learned potential. So only distortions with this cell's period were tried. The film is a bulk cell with no surfaces, which can stretch and shear out of its plane. Its strain is counted from the stress-free cell's lattice in the same functional, with the shear that its dopants' order gives it, and is positive in tension. Force constants are by central differences: along all 66 directions in PBEsol, and along the soft and polar ones (9 in r²SCAN+rVV10 and 10 in the LDA) in the others, with PBEsol's between the rest. Optical permittivities and Born charges are by perturbation theory, which VASP doesn't have for meta-GGAs. So each permittivity that is labelled r²SCAN+rVV10 has that functional's structure and forces, but PBEsol's optical part and Born charges on that structure. For fields of 1 MV/cm, the atoms are relaxed at fixed strain under the field's forces on their zero-field Born charges, with the symmetry that the field leaves. Gaps are on a finer mesh through Γ. A hybrid's is for the r²SCAN+rVV10 structure, as PBEsol's gap there plus the hybrid's change from it on a coarse mesh. The dielectric-dependent hybrid is PBE0 with its share of exact exchange set to 1 over PBEsol's mean optical permittivity there.", "definitions": "Permittivities are relative and at fixed strain, for one domain with classical ions at 0 K, and have no part from moving walls, hopping defects or carriers. a, b and c are the conventional axes of the ideal rutile structure, as this cell deforms them. Where it shears them, values along a, b and c are along the three perpendicular directions that lie nearest to them. A mean is a third of the trace. A numerical range is for every force constant being 0.1 eV/Å² stiffer or softer, and a permittivity is given as over a value where a direction that carries a dipole is too flat to resolve. The permittivity between two fields is the change in electric displacement over the change in field, each applied to the relaxed cell. An axis's soft mode is the lowest transverse vibration that gives at least a tenth of the ions' permittivity along it, or else the one that gives most. Where several give about a tenth, a slight change in the forces can change which that is. Even with no strain, a film's plane can split equal vibrations, and so their share. A negative frequency is an imaginary one. A polar distortion is one that allows a polarisation which the ions on their ideal sites wouldn't, and may be only a dopant's off-centring. Shifts are from the nearest ideal sites, less the anions' mean shift. Their polarisation has no part from the electrons, and includes that of the atoms that move around a dopant or vacancy, which isn't ferroelectricity. Space groups hold within 0.012 Å, and coordinations are Hoppe's effective ones. A cell's framework is the bonds of the cations on Ti's sites, up to 1.3 times each one's mean length. The cell counts as its phase while it keeps most of the ideal framework's bonds, gains few others, and keeps roughly its shape, so it may be tilted, distorted, or rebuilt around a dopant.", "known_errors": ["Against measurements, where the first method is judged by marks that were set beforehand. In these checks alone, a cell with any polar distortion counts as having a 1/ε of 0, since none of the measured crystals is ferroelectric.", "1/ε of rutile, anatase, SnO₂ and GeO₂ at room temperature, in r²SCAN+rVV10, PBEsol and the LDA: 7 values are off by a mean 27%, 31% and 21%, or with signs −23%, −31% and −19% (mark 20%). That misses.", "1/ε of rutile, titanates and BaZrO₃ under 50 K, in r²SCAN+rVV10, PBEsol and the LDA: 6 values are off by a mean 32%, 49% and 31%, or with signs −27%, −49% and −2.7% (mark 20%). That misses.", "1/ε between undoped oxides or their axes, in r²SCAN+rVV10, PBEsol and the LDA: 20 changes are off by 23%, 24% and 26% of their mean size (mark 50%); the sign is right in 20, 20 and 20 of 20 (mark 80%). That passes. Scored again afterwards, with each polar cell's own permittivity: 20 changes are off by 24%, 26% and 26% of their mean size; the sign is right in 20, 19 and 20 of 20.", "1/ε with doping or alloying, in rutile, perovskites and MgO, where Al in rutile has only a sign, in r²SCAN+rVV10, PBEsol and the LDA: 7 changes are off by 132%, 122% and 136% of their mean size (mark 50%); the sign is right in 8, 5 and 7 of 10 (mark 80%). That misses. Scored again afterwards, with each polar cell's own permittivity: 7 changes are off by 62%, 72% and 63% of their mean size; the sign is right in 8, 6 and 7 of 10.", "Anatase's soft mode under strain, with no measurement on strained rutile, in r²SCAN+rVV10, PBEsol and the LDA: 3 changes are off by 113%, 121% and 62% of their mean size (mark 50%); the sign is right in 3, 3 and 3 of 3 (mark 100%). That misses.", "SrTiO₃'s permittivity between ±1 MV/cm at room temperature, from a fit that is probably extrapolated, and which of two directions in rutile a field lowers more, in r²SCAN+rVV10, PBEsol and the LDA: 1 value is off by 39%, 54% and 17%, or with signs 39%, 54% and 17% (mark 30%); the sign is right in 1, 1 and 1 of 1 (mark 100%). That misses.", "Undoped oxides' soft modes at room temperature, in r²SCAN+rVV10, PBEsol and the LDA: 11 values are off by a mean 17%, 27% and 15%, or with signs −14%, −27% and −9% (mark 15%). That misses.", "Lattice constants from rutile to RuO₂, IrO₂ and SnO₂, in r²SCAN+rVV10, PBEsol and the LDA: 6 changes are off by 10%, 17% and 16% of their mean size (mark 20%); the sign is right in 6, 6 and 6 of 6 (mark 100%). That passes.", "Undoped oxides' lattice constants at room temperature, in r²SCAN+rVV10, PBEsol and the LDA: 12 values are off by a mean 0.2%, 0.3% and 1.2%, or with signs −0.2%, −0.3% and −1.2% (mark 0.5%). That passes.", "Undoped oxides' optical permittivity, which for the first method is PBEsol's on its structure, in r²SCAN+rVV10, PBEsol and the LDA: 7 values are off by a mean 15%, 16% and 15%, or with signs 15%, 16% and 15% (mark 10%). That misses.", "Undoped oxides' gaps, mostly optical ones, in HSE06, the dielectric-dependent hybrid, r²SCAN+rVV10, PBEsol and the LDA: 18 values are off by a mean 8%, 6%, 29%, 42% and 40%, or with signs −2.6%, 3.0%, −29%, −42% and −40% (mark 10%); 11 changes are off by 38%, 20%, 38%, 48% and 43% of their mean size (mark 50%); the sign is right in 10, 11, 10, 9 and 10 of 11 (mark 80%). That passes.", "Undoped rutile TiO₂ is much too soft here. Its permittivity in r²SCAN+rVV10 is about 270 along a and 440 along c, against a measured 90 and 167 at room temperature, and 115 and 251 at 4 K (Samara and Peercy). So it probably turns polar too readily with strain or dopants. In PBEsol even the stress-free crystal distorts, by its vibration at (½, ½, ¼), which the real one doesn't.", "A ferroelectric cell's permittivity is that of one frozen domain. So a dopant or strain that makes it more polar can lower it here, and yet raise it at room temperature, by bringing the Curie point nearer. No such permittivity has a check against measurements.", "A finer k-mesh moved a soft mode's force constant by up to 0.1 eV/Å² in rutile, anatase and SrTiO₃, which is about 3% of a permittivity of 100, and 30% of one of 1,000. Equivalent axes can differ by as much. Four cases were repeated whole on finer meshes, which moved their gaps by under 1%.", "In the first 63 repeats in Quantum ESPRESSO, with other potentials, PBEsol's 1/ε differed by a median 3%. Soft crystals differed more: KTaO₃'s permittivity was about 330 here and 2,500 there, and BaO's 109 and 75.", "A doped cell is one arrangement, and not an average over them. So the arrangement, and the cell's shape, can decide the sign of a change, and of a trend with the share.", "The learned potential slightly favours polar forms. Of the first 135 cells that were searched again from another seed, two ended lower, by 1 and 4 meV per formula unit. "], "static_permittivity_normal_to_the_film": {"r²SCAN+rVV10": 28.5, "PBEsol": 28.7, "LDA": 30.0}, "static_permittivity_along_a_b_c": {"r²SCAN+rVV10": [28.6, 30.0, 76.9], "PBEsol": [28.7, 30.0, 89.5], "LDA": [30.1, 31.7, 76.9]}, "mean_static_permittivity": {"r²SCAN+rVV10": 45.2, "PBEsol": 49.4, "LDA": 46.2}, "principal_static_permittivities": {"r²SCAN+rVV10": [28.2, 29.6, 77.8], "PBEsol": [27.0, 30.6, 90.6], "LDA": [28.6, 32.5, 77.5]}, "optical_permittivity_along_a_b_c": {"PBEsol on the r²SCAN+rVV10 structure": [5.51, 5.63, 6.51], "PBEsol": [5.45, 5.56, 6.46], "LDA": [5.57, 5.69, 6.55]}, "normal to the film": {"static_permittivity's_numerical_range": {"r²SCAN+rVV10": [28.2, 28.9], "PBEsol": [28.3, 29.0], "LDA": [29.6, 30.4]}, "permittivity_between_fields_of_±1_MV_per_cm": {"r²SCAN+rVV10": 28.6, "PBEsol": 28.7, "LDA": 30.1}, "polarisation_gained_in_each_field_uC_per_cm2": {"r²SCAN+rVV10": [2.49, 2.4], "PBEsol": [2.49, 2.41], "LDA": [2.65, 2.49]}, "energy_stored_in_each_field_J_per_cm3": {"r²SCAN+rVV10": [1.25, 1.18], "PBEsol": [1.25, 1.19], "LDA": [1.34, 1.23]}}, "soft_mode_along_a_b_c_per_cm": {"r²SCAN+rVV10": [274, 274, 130], "PBEsol": [263, 262, 124], "LDA": [270, 270, 128]}, "its_share_of_the_ions'_permittivity": {"r²SCAN+rVV10": [0.19, 0.23, 0.45], "PBEsol": [0.22, 0.15, 0.64], "LDA": [0.15, 0.14, 0.29]}, "the_cell's_lowest_and_highest_optical_vibration_per_cm": {"PBEsol": [85, 844]}, "gap_eV": {"r²SCAN+rVV10": 2.58, "PBEsol": 2.19, "LDA": 2.15, "HSE06": 3.82, "dielectric-dependent hybrid": 3.8}, "dielectric-dependent_hybrid's_share_of_exact_exchange": 0.17, "space_group": {"r²SCAN+rVV10": "P1, whose arrangement is itself polar", "PBEsol": "P1, whose arrangement is itself polar", "LDA": "P1, whose arrangement is itself polar"}, "a_b_c_A": {"r²SCAN+rVV10": [4.482, 4.58, 2.984], "PBEsol": [4.496, 4.594, 2.978], "LDA": [4.45, 4.549, 2.957]}, "angles_deg": {"r²SCAN+rVV10": [89.6, 89.6, 88.2], "PBEsol": [89.6, 89.6, 88.0], "LDA": [89.6, 89.6, 88.2]}, "volume_per_formula_unit_A3": {"r²SCAN+rVV10": 30.6, "PBEsol": 30.74, "LDA": 29.92}, "mean_polar_shift_of_Ti_along_a_b_c_A": {"r²SCAN+rVV10": [-0.039, -0.042, 0.048], "PBEsol": [-0.044, -0.047, 0.052], "LDA": [-0.034, -0.037, 0.046]}, "polarisation_of_the_ions'_shifts_by_formal_charges_uC_per_cm2": {"r²SCAN+rVV10": 13.3, "PBEsol": 14.6, "LDA": 12.4}, "as_a_film": {"normal_along_a_b_c": [1.0, -0.02, 0.0], "mean_stress_in_the_plane_GPa": {"r²SCAN+rVV10": 3.0, "PBEsol": 2.8, "LDA": 2.9}, "energy_over_the_stress-free_cell_meV_per_formula_unit": {"r²SCAN+rVV10": 5.8, "PBEsol": 5.3, "LDA": 5.5}}, "what_explains_them_in_r²SCAN+rVV10": {"by_element": {"Al": {"mean_bond_A": 1.879, "shortest_bond_A": 1.786, "coordination": 5.4, "largest_shift_A": 0.29, "mean_PBEsol_born_charge_along_a_b_c_e": [3.42, 3.49, 3.51]}, "Ti": {"mean_bond_A": 1.931, "shortest_bond_A": 1.755, "coordination": 5.4, "largest_shift_A": 0.44, "mean_PBEsol_born_charge_along_a_b_c_e": [5.11, 5.25, 6.35]}, "O": {"largest_shift_A": 0.28, "mean_PBEsol_born_charge_along_a_b_c_e": [-2.5, -2.56, -3.01]}}, "framework's_bonds": {"ideal": 45, "lost": 0, "new": 0}, "cations_on_the_sites_beside_each_anion_vacancy": ["Al Ti Ti"], "valence_edge": {"over_the_mean_potential_at_the_oxygen_cores_eV": 122.67, "elements'_shares": {"O": 0.98}}, "conduction_edge": {"over_the_mean_potential_at_the_oxygen_cores_eV": 125.25, "elements'_shares": {"Ti": 0.89, "O": 0.09}}}, "changes": {"from": "rutile TiO₂ with 2 Al for Ti and 1 O vacancy in 8 formula units, in the lowest arrangement found, as a (100) film at 0% biaxial strain", "1000 over the static permittivity normal to the film": {"r²SCAN+rVV10": 0.9, "PBEsol": 0.6, "LDA": 1.2, "methods_agree_on_the_sign": "yes"}, "1000 over the mean static permittivity": {"r²SCAN+rVV10": -1.7, "PBEsol": -1.9, "LDA": -1.5, "methods_agree_on_the_sign": "yes"}, "the permittivity between fields of ±1 MV/cm normal to the film": {"r²SCAN+rVV10": -0.9, "PBEsol": -0.4, "LDA": -1.3, "methods_agree_on_the_sign": "too close to tell"}, "the gap, in eV": {"r²SCAN+rVV10": 0.01, "PBEsol": 0.02, "LDA": 0.01, "HSE06": 0.02, "dielectric-dependent hybrid": 0.02, "methods_agree_on_the_sign": "too close to tell"}}, "r²SCAN+rVV10_structure": {"cell_A": [[4.55, 4.652, 0.034], [4.413, -4.506, -0.001], [-4.503, -0.095, -5.983]], "fractional_positions": {"Al": "0.3690 0.8672 0.7350; 0.8744 0.3960 0.7919", "Ti": "0.1042 0.6303 0.2635; 0.3235 0.2518 0.5055; 0.5821 0.1018 0.2020; 0.9818 0.9967 0.9936; 0.7360 0.7537 0.5032; 0.4690 0.4954 0.9895", "O": "0.3685 0.1733 0.7390; 0.3723 0.5649 0.7382; 0.0565 0.7489 0.5053; 0.4510 0.7562 0.5057; 0.1369 0.3210 0.2614; 0.1339 0.9392 0.2602; 0.1911 0.5016 0.9969; 0.8843 0.0824 0.7559; 0.8773 0.6755 0.7565; 0.6069 0.2532 0.5119; 0.6234 0.4262 0.2525; 0.2931 0.9860 0.9782; 0.6852 0.9971 0.9873; 0.6318 0.8285 0.2531; 0.8028 0.5035 0.0135"}}, "run_times": ["a search with the learned potential PET-MAD, 2 runs (23 atoms): 88 to 105 s each on 16 vCPUs (AMD EPYC, Intel Xeon).", "a search with the learned potential PET-MAD (23 atoms): 110 s on 32 vCPUs (Intel Xeon).", "PBEsol relaxation in VASP, 10 runs (23 atoms): 138 to 295 s each on 16 vCPUs (AMD EPYC, Intel Xeon).", "PBEsol forces on displaced atoms in VASP, 16 runs (23 atoms): 676 to 1,400 s each on 16 vCPUs (AMD EPYC, Intel Xeon).", "r²SCAN+rVV10 relaxation in VASP, 2 runs (23 atoms): 936 to 969 s each on 16 vCPUs (AMD EPYC, Intel Xeon).", "PBEsol permittivity and Born charges by perturbation theory in VASP, 3 runs (23 atoms): 877 to 1,410 s each on 16 vCPUs (AMD EPYC, Intel Xeon).", "r²SCAN+rVV10 forces on displaced atoms in VASP, 11 runs (23 atoms): 606 to 985 s each on 16 vCPUs (AMD EPYC).", "r²SCAN+rVV10 relaxation under constant forces in VASP, 2 runs (23 atoms): 889 to 1,043 s each on 16 vCPUs (AMD EPYC).", "r²SCAN+rVV10 levels on a fine mesh in VASP (23 atoms): 289 s on 16 vCPUs (Intel Xeon).", "PBEsol relaxation under constant forces in VASP, 2 runs (23 atoms): 104 to 199 s each on 16 vCPUs (AMD EPYC).", "PBEsol levels on a fine mesh in VASP, 3 runs (23 atoms): 163 to 267 s each on 16 vCPUs (AMD EPYC).", "LDA relaxation in VASP, 2 runs (23 atoms): 210 to 231 s each on 16 vCPUs (AMD EPYC, Intel Xeon).", "LDA forces on displaced atoms in VASP, 5 runs (23 atoms): 158 to 824 s each on 16 vCPUs (AMD EPYC, Intel Xeon).", "LDA permittivity and Born charges by perturbation theory in VASP (23 atoms): 742 s on 16 vCPUs (AMD EPYC).", "LDA relaxation under constant forces in VASP, 2 runs (23 atoms): 132 to 169 s each on 16 vCPUs (Intel Xeon).", "LDA levels on a fine mesh in VASP (23 atoms): 214 s on 16 vCPUs (AMD EPYC).", "HSE06 single point in VASP, 2 runs (23 atoms): 455 to 552 s each on 32 vCPUs (AMD EPYC, Intel Xeon).", "dielectric-dependent hybrid single point in VASP (23 atoms): 548 s on 32 vCPUs (AMD EPYC)."]}